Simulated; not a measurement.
{"title": "SiHCl₃(g) + H* → SiHCl₂* + HCl(g), at a surface Si atom on H-covered Si(001)-2×1", "sort": "exchange with a surface group", "process": "epitaxy on Si from the vapour, or its doping, pretreatment or contamination", "equation": "SiHCl₃(g) + H* → SiHCl₂* + HCl(g)", "surface": "H-covered Si(001)-2×1: rows of dimers, eight to a cell. Each dangling bond bears H. The site is a surface Si atom. In the equation, * marks a group on the surface.", "molecules": ["trichlorosilane"], "series": [{"series": "exchange with a surface group, as the reaction changes (crystal: Si; face: (001)-2×1; cover of the other sites: H; at a surface Si atom)", "what_changes": "the reaction", "here": "SiHCl₃(g) + H* → SiHCl₂* + HCl(g)"}, {"series": "exchange with a surface group, as the crystal changes (reaction: SiHCl₃(g) + H* → SiHCl₂* + HCl(g); face: (001)-2×1; cover of the other sites: H)", "what_changes": "the crystal", "here": "Si, at a surface Si atom"}, {"series": "exchange with a surface group, as the face changes (reaction: SiHCl₃(g) + H* → SiHCl₂* + HCl(g); crystal: Si; cover of the other sites: H)", "what_changes": "the face", "here": "(001)-2×1, at a surface Si atom"}, {"series": "exchange with a surface group, as the site's atoms change (reaction: SiHCl₃(g) + H* → SiHCl₂* + HCl(g); crystal: Si; face: (001)-2×1; cover of the other sites: H)", "what_changes": "the site's atoms", "here": "at a surface Si atom"}], "method": {"slab": "The slab has 7 atomic layers, and was built at the bulk's r²SCAN+rVV10 lattice constants. Its lowest two layers are held, as is the underside's ending of H. The top's reconstruction and cover were chosen, and weren't tested against others. For this record DFT relaxed all but the 64 held atoms of the slab's 160 (Si₁₁₂H₄₈), in a periodic cell of 15.37 by 15.37 Å at 90° (2.36 nm²) that is 27.5 Å high.", "dft": "Plane-wave PAW DFT in our DFT code, with a cutoff of 510 eV (around which the plane waves fade out), the single k-point (0.25, 0.25), Gaussian smearing of 0.02 eV and a dipole correction. Each gas is one molecule in a box, at the same cutoff. Structures were converged on r²SCAN+rVV10's own forces, to 0.03 eV/Å unless a doubt says otherwise, by our optimiser, in which a learned potential only chooses the next point. Each energy is then a single point with a search for lower electronic states, magnetic ones included. The values in HSE06-D3(BJ), rev-vdW-DF2, RPBE and ωB97M-V are such single points on r²SCAN+rVV10's structures, and not those methods' own minima or saddles. RPBE has no dispersion term, so can put a state that dispersion binds, as it does a large adsorbed molecule, far too high.", "search": "Paths were searched with the potential PET-MAD (PET-MAD-S 1.6, learned from r²SCAN without spin), with D3(BJ) added. From 2 choices of reacting atoms it relaxed 112 poses with the bonds half made, tried to climb from 16 of them to saddles, and drove the bonds from 10 other starts, and found 20 paths, repeats included. The choices were of these sorts: the two bonds swap partners; the molecule's Si atom gives one of its own H atoms to the leaving group, and takes the surface's. 3 of the lowest paths were then tried in DFT. The record gives one that runs downhill from the gas if there is one, and otherwise the lowest, preferring those without side reactions. Each saddle has a negative curvature in DFT, and was followed down on both sides. A lower path, or another reaction altogether, may exist. Any barrier between the gas and the path's start wasn't searched for in DFT.", "clusters": "A value “on a cluster” is the slab's in ωB97M-V, plus the named method's less ωB97M-V's on H11Cl3Si5, which is cut from each structure around the reacting atoms, with H on its 8 cut bonds. A gas is its own cluster. Those runs are our DFT code's, all-electron and scalar-relativistic, with the functionals in x2c-TZVPPall with added diffuse functions, and with no counterpoise correction. CCSD(T) is on restricted Hartree–Fock orbitals, with a frozen core and frozen natural orbitals, in x2c-TZVPPall, and MP2 adds the step to x2c-QZVPPall with diffuse functions, without extrapolating. Whatever the cluster leaves out, such as most of a molecule's binding by dispersion, stays the hybrid's. As a test of the cut, the change from r²SCAN+rVV10 to ωB97M-V in the barrier differs by 0.09 eV between cluster and slab, or 5% of that value.", "zero_point_terms": "They are harmonic, from the vibrations of 11 atoms at and around the reacting bonds, with all the others held. Each is for r²SCAN+rVV10's own states, and needn't suit a method whose value is between others.", "warnings": "The optimiser's points go through the program's interface for dynamics, which can warn of a trajectory's energy whenever the search jumps to an unrelated structure. A real change of electronic state at a given structure shows against its single point, and is then listed as a doubt."}, "known_errors": ["This sort of step hasn't been checked against measurements. Where 17 of our saddles' energies from the gas were set against experiments, mostly for small molecules on silicon and metals, r²SCAN+rVV10 was off by 0.38 eV on average (70% of their mean size), and too low in 16. On the same structures the error was 0.30 eV (55%) in rev-vdW-DF2, 0.28 eV (51%) in RPBE.", "In 94 random steps of this kind, a second search with two to four times the tries found a path more than 0.1 eV lower, or one with no barrier, in 6, where barriers averaged 1.0 eV. Six slower ones hadn't ended, and neither search can find a mechanism that wasn't among its routes.", "On our structures, mostly of non-metals, VASP's single points repeated 133 of r²SCAN+rVV10's barriers to 0.008 eV on average (1% of their mean size), and 159 reaction energies to 0.012 eV (1%). A finer k-mesh moved such values by under 0.01 eV on average (under 1%), and by 0.17 eV at most.", "Energies are electronic ones, extrapolated to no smearing, with no zero-point, thermal or entropy terms and no spin–orbit coupling. They hold for this slab and coverage, and the slab's size wasn't varied for this case."], "reacting_bonds": {"site_and_mechanism": "the two bonds swap partners", "bonds_to_form": ["Si161–Si11", "Cl162–H159"], "bonds_to_break": ["Si161–Cl162", "Si11–H159"]}, "outcome": "One saddle was found on the path.", "values": [{"quantity": "barrier", "definition": "The energy of the saddle less that of the adsorbed complex. The path itself starts 0.03 eV above the latter, and no barrier between those two was calculated.", "eV": {"r²SCAN+rVV10": 1.94, "CCSD(T) on a cluster": 2.18, "HSE06-D3(BJ)": 1.91, "rev-vdW-DF2": 1.8, "RPBE": 2.38, "ωB97M-V": 2.13}, "agreement": "The slab's 4 methods with dispersion span 0.33 eV, or 17% of r²SCAN+rVV10's value.", "zero_point_term_to_add_eV": {"r²SCAN+rVV10": -0.08}}, {"quantity": "saddle's energy from the gas", "definition": "The energy of the saddle less that of the reactants apart. It's negative where the saddle lies below the gas's level.", "eV": {"r²SCAN+rVV10": 1.64, "CCSD(T) on a cluster": 1.8, "HSE06-D3(BJ)": 1.46, "rev-vdW-DF2": 1.5, "RPBE": 2.62, "ωB97M-V": 1.75}, "agreement": "The slab's 4 methods with dispersion agree on the sign, and span 0.29 eV, or 18% of r²SCAN+rVV10's value. RPBE, without dispersion, has the same sign as r²SCAN+rVV10.", "zero_point_term_to_add_eV": {"r²SCAN+rVV10": -0.06}}, {"quantity": "reverse barrier", "definition": "The energy of the saddle less that of the path's end.", "eV": {"r²SCAN+rVV10": 1.2, "CCSD(T) on a cluster": 1.46, "HSE06-D3(BJ)": 1.31, "rev-vdW-DF2": 1.13, "RPBE": 1.33, "ωB97M-V": 1.39}, "agreement": "The slab's 4 methods with dispersion span 0.26 eV, or 22% of r²SCAN+rVV10's value.", "zero_point_term_to_add_eV": {"r²SCAN+rVV10": -0.05}}, {"quantity": "largest rise", "definition": "Each method's own largest rise from one state to a later one, between the reactants and the products, among the states that it calculated. In r²SCAN+rVV10 it's from the adsorbed complex to the saddle.", "eV": {"r²SCAN+rVV10": 1.94, "CCSD(T) on a cluster": 2.18, "HSE06-D3(BJ)": 1.91, "rev-vdW-DF2": 1.8, "RPBE": 2.62, "ωB97M-V": 2.13}, "agreement": "The slab's 4 methods with dispersion span 0.33 eV, or 17% of r²SCAN+rVV10's value.", "zero_point_term_to_add_eV": {"r²SCAN+rVV10": -0.08}}, {"quantity": "adsorption energy", "definition": "The energy of the adsorbed complex less that of the reactants apart. It's negative where the gas binds, before it reacts. Only places near the reacting sites were searched.", "eV": {"r²SCAN+rVV10": -0.3, "CCSD(T) on a cluster": -0.37, "HSE06-D3(BJ)": -0.46, "rev-vdW-DF2": -0.3, "RPBE": 0.24, "ωB97M-V": -0.38}, "agreement": "The slab's 4 methods with dispersion agree on the sign, and span 0.16 eV, or 53% of r²SCAN+rVV10's value. RPBE, without dispersion, has the opposite sign to r²SCAN+rVV10.", "zero_point_term_to_add_eV": {"r²SCAN+rVV10": 0.01}}, {"quantity": "reaction energy", "definition": "The energy of the products apart less that of the reactants apart. It's negative where the step releases energy. The surface after was relaxed from this path's end, and may not be in its lowest form.", "eV": {"r²SCAN+rVV10": 0.6, "CCSD(T) on a cluster": 0.5, "HSE06-D3(BJ)": 0.33, "rev-vdW-DF2": 0.5, "RPBE": 0.92, "ωB97M-V": 0.55}, "agreement": "The slab's 4 methods with dispersion agree on the sign, and span 0.27 eV, or 45% of r²SCAN+rVV10's value. RPBE, without dispersion, has the same sign as r²SCAN+rVV10.", "zero_point_term_to_add_eV": {"r²SCAN+rVV10": -0.05}}, {"quantity": "reaction energy before anything leaves", "definition": "The energy of the path's end less that of the reactants apart.", "eV": {"r²SCAN+rVV10": 0.45, "CCSD(T) on a cluster": 0.34, "HSE06-D3(BJ)": 0.15, "rev-vdW-DF2": 0.37, "RPBE": 1.29, "ωB97M-V": 0.36}, "agreement": "The slab's 4 methods with dispersion agree on the sign, and span 0.30 eV, or 67% of r²SCAN+rVV10's value. RPBE, without dispersion, has the same sign as r²SCAN+rVV10.", "zero_point_term_to_add_eV": {"r²SCAN+rVV10": -0.01}}, {"quantity": "desorption energy of what leaves", "definition": "The energy of the products apart less that of the path's end. It includes the surface's relaxation afterwards, and no barrier to it was searched for.", "eV": {"r²SCAN+rVV10": 0.15, "CCSD(T) on a cluster": 0.16, "HSE06-D3(BJ)": 0.18, "rev-vdW-DF2": 0.13, "RPBE": -0.36, "ωB97M-V": 0.19}, "agreement": "The slab's 4 methods with dispersion agree on the sign, and span 0.06 eV, or 40% of r²SCAN+rVV10's value. RPBE, without dispersion, has the opposite sign to r²SCAN+rVV10.", "zero_point_term_to_add_eV": {"r²SCAN+rVV10": -0.04}}], "rate_constants": {"about": "log₁₀ of rates in s⁻¹ over one saddle at one site, by harmonic transition-state theory. Each takes its method's energies, and r²SCAN+rVV10's quantum vibrations of the atoms that the zero-point terms cover, with those under 50 cm⁻¹ raised to that. The spread is that of the methods with dispersion. It isn't the whole error, since tunnelling, other paths, anharmonic motion and the other atoms' entropy are left out. None is given where a barrier is too low for the theory, or from a molecule that the method binds by under 3kT. They haven't been checked against measurements, and aren't rates of growth or etching.", "tables": [{"of": "From the gas over the saddle. It's for a free site and an ideal gas at 1 Torr, and holds while adsorbed molecules mostly desorb again. None is given where they would mostly fill the site.", "rates": [{"celsius": 400, "log10_per_second": {"r²SCAN+rVV10": -10.6, "CCSD(T) on a cluster": -11.8, "HSE06-D3(BJ)": -9.2, "rev-vdW-DF2": -9.5, "RPBE": -17.9, "ωB97M-V": -11.4}, "spread_in_decades": 2.6}, {"celsius": 600, "log10_per_second": {"r²SCAN+rVV10": -7.6, "CCSD(T) on a cluster": -8.5, "HSE06-D3(BJ)": -6.5, "rev-vdW-DF2": -6.8, "RPBE": -13.2, "ωB97M-V": -8.2}, "spread_in_decades": 2.0}, {"celsius": 800, "log10_per_second": {"r²SCAN+rVV10": -5.7, "CCSD(T) on a cluster": -6.4, "HSE06-D3(BJ)": -4.8, "rev-vdW-DF2": -5.0, "RPBE": -10.3, "ωB97M-V": -6.2}, "spread_in_decades": 1.6}, {"celsius": 1000, "log10_per_second": {"r²SCAN+rVV10": -4.4, "CCSD(T) on a cluster": -5.0, "HSE06-D3(BJ)": -3.6, "rev-vdW-DF2": -3.8, "RPBE": -8.2, "ωB97M-V": -4.8}, "spread_in_decades": 1.4}]}, {"of": "From the adsorbed complex over the saddle. The molecule can desorb instead, so this doesn't rank gases by how readily they react.", "rates": [{"celsius": 400, "log10_per_second": {"r²SCAN+rVV10": -1.4, "CCSD(T) on a cluster": -3.2, "HSE06-D3(BJ)": -1.2, "rev-vdW-DF2": -0.4, "RPBE": null, "ωB97M-V": -2.9}, "spread_in_decades": 2.8}, {"celsius": 600, "log10_per_second": {"r²SCAN+rVV10": 1.9, "CCSD(T) on a cluster": 0.5, "HSE06-D3(BJ)": 2.0, "rev-vdW-DF2": 2.7, "RPBE": null, "ωB97M-V": 0.7}, "spread_in_decades": 2.2}, {"celsius": 800, "log10_per_second": {"r²SCAN+rVV10": 3.9, "CCSD(T) on a cluster": 2.8, "HSE06-D3(BJ)": 4.0, "rev-vdW-DF2": 4.6, "RPBE": null, "ωB97M-V": 3.0}, "spread_in_decades": 1.8}, {"celsius": 1000, "log10_per_second": {"r²SCAN+rVV10": null, "CCSD(T) on a cluster": 4.4, "HSE06-D3(BJ)": 5.4, "rev-vdW-DF2": null, "RPBE": null, "ωB97M-V": 4.5}}]}]}, "states": {"about": "All of these are r²SCAN+rVV10's, unless a key names another method. An atom's number is its place in the cell, and a bonded neighbour is any atom within about 1.3 times the sum of the covalent radii, which at a saddle can be a mere contact. Energies count from the surface before the step, with any arriving gas far away. An imaginary wavenumber is from DFT's curvature along a direction that the optimiser's model gave, so its size is a lower limit. Stiff vibrations are the harmonic ones above 1300 cm⁻¹, of the atoms around the reacting bonds alone. Bader's charges are left out where their basins were doubtful, and on a slab with covalent bonds between like atoms, where their signs can mislead. Löwdin's are on another scale, and are too positive by the electrons that their orbitals miss, as their mean shows. A slab's gap and edges are those of the whole thin slab at its k-points, surface states and underside included, so they aren't the material's own. Those points omit Γ, so they can overstate even the slab's gap, and serve only to compare states. Where a molecule has no bound empty level, its LUMO is a state of its box. The dipole is the whole cell's, and is positive where its positive end is on top.", "in_order": [{"state": "the surface before the step", "is": "a minimum", "lengths_Å": {"Si11–H159": 1.49}, "stiff_vibrations_per_cm": [2154, 2161], "bonded_neighbours_Å": {"Si11": "H159 1.49, Si23 2.36, Si27 2.36, Si12 2.41", "H159": "Si11 1.49"}, "loewdin_charges_e": {"Si11": 0.15, "H159": -0.04, "mean of all atoms": 0.04}, "gap_eV": {"r²SCAN+rVV10": 1.98, "HSE06-D3(BJ)": 2.43}, "band_edges_from_the_vacuum_eV": {"r²SCAN+rVV10": {"highest_filled": -5.37, "lowest_empty": -3.4}, "HSE06-D3(BJ)": {"highest_filled": -5.62, "lowest_empty": -3.19}}, "dipole_e_Å": 0.21}, {"state": "the arriving gas", "is": "a molecule of SiHCl₃", "lengths_Å": {"Si161–Cl162": 2.03}, "stiff_vibrations_per_cm": [2303], "bonded_neighbours_Å": {"Si161": "H165 1.47, Cl164 2.03, Cl162 2.03, Cl163 2.03", "Cl162": "Si161 2.03"}, "loewdin_charges_e": {"Si161": 1.09, "Cl162": -0.22, "mean of all atoms": 0.07}, "homo_lumo_gap_eV": {"r²SCAN+rVV10": 7.45, "HSE06-D3(BJ)": 8.21}}, {"state": "the adsorbed complex", "is": "a minimum off the path, the lowest that was found with the gas whole, which may lie at another site", "energy_eV": -0.3, "lengths_Å": {"Si161–Cl162": 2.03, "Si161–H154": 2.94, "Si161–H159": 2.94}, "stiff_vibrations_per_cm": [2158, 2183, 2279], "bonded_neighbours_Å": {"H154": "Si10 1.49", "H159": "Si11 1.49", "Si161": "H165 1.47, Cl162 2.03, Cl163 2.03, Cl164 2.03", "Cl162": "Si161 2.03"}, "loewdin_charges_e": {"H154": -0.07, "H159": -0.07, "Si161": 1.06, "Cl162": -0.21, "mean of all atoms": 0.04}, "gap_eV": {"r²SCAN+rVV10": 1.97, "HSE06-D3(BJ)": 2.43}, "dipole_e_Å": 0.07}, {"state": "the path's start", "is": "a minimum", "energy_eV": -0.26, "lengths_Å": {"Si161–Si11": 4.51, "Cl162–H159": 3.02, "Si161–Cl162": 2.03, "Si11–H159": 1.49}}, {"state": "the saddle", "is": "a saddle", "energy_eV": 1.64, "lengths_Å": {"Si161–Si11": 2.7, "Cl162–H159": 1.88, "Si161–Cl162": 2.8, "Si11–H159": 1.74}, "angles_deg": {"Cl162–Si161–Si11": 78, "H159–Si11–Si161": 36, "Si161–Cl162–H159": 35, "Si11–H159–Cl162": 147}, "imaginary_wavenumber_per_cm": 547, "stiff_vibrations_per_cm": [1468, 2185, 2321], "bonded_neighbours_Å": {"Si11": "H159 1.74, Si27 2.35, Si23 2.36, Si12 2.40, Si161 2.70", "H159": "Si161 1.66, Si11 1.74", "Si161": "H165 1.46, H159 1.66, Cl163 2.03, Cl164 2.07, Si11 2.70", "Cl162": "none"}, "loewdin_charges_e": {"Si11": 0.15, "H159": 0.05, "Si161": 0.95, "Cl162": -0.49, "mean of all atoms": 0.04}, "gap_eV": {"r²SCAN+rVV10": 1.9, "HSE06-D3(BJ)": 2.35}, "dipole_e_Å": 0.06}, {"state": "the path's end", "is": "a minimum", "energy_eV": 0.45, "lengths_Å": {"Si161–Si11": 2.34, "Cl162–H159": 1.29, "Si161–Cl162": 3.39, "Si11–H159": 4.0}, "stiff_vibrations_per_cm": [2169, 2254, 2727], "bonded_neighbours_Å": {"Si11": "Si161 2.34, Si23 2.37, Si27 2.37, Si12 2.41", "H159": "Cl162 1.29", "Si161": "H165 1.47, Cl163 2.06, Cl164 2.07, Si11 2.34", "Cl162": "H159 1.29"}, "loewdin_charges_e": {"Si11": -0.02, "H159": 0.25, "Si161": 0.79, "Cl162": -0.16, "mean of all atoms": 0.04}, "gap_eV": {"r²SCAN+rVV10": 1.97, "HSE06-D3(BJ)": 2.42}, "dipole_e_Å": 0.04}, {"state": "the surface after the step", "is": "a minimum", "lengths_Å": {"Si161–Si11": 2.33}, "stiff_vibrations_per_cm": [2170, 2227], "bonded_neighbours_Å": {"Si11": "Si161 2.33, Si23 2.36, Si27 2.36, Si12 2.41", "Si161": "H165 1.48, Cl164 2.06, Cl163 2.06, Si11 2.33"}, "loewdin_charges_e": {"Si11": -0.02, "Si161": 0.8, "mean of all atoms": 0.04}, "gap_eV": {"r²SCAN+rVV10": 1.97, "HSE06-D3(BJ)": 2.43}, "band_edges_from_the_vacuum_eV": {"r²SCAN+rVV10": {"highest_filled": -5.48, "lowest_empty": -3.51}, "HSE06-D3(BJ)": {"highest_filled": -5.74, "lowest_empty": -3.31}}, "dipole_e_Å": 0.07}, {"state": "the leaving gas", "is": "a molecule of HCl", "lengths_Å": {"Cl162–H159": 1.28}, "stiff_vibrations_per_cm": [2973], "bonded_neighbours_Å": {"H159": "Cl162 1.28", "Cl162": "H159 1.28"}, "loewdin_charges_e": {"H159": 0.28, "Cl162": -0.19, "mean of all atoms": 0.05}, "homo_lumo_gap_eV": {"r²SCAN+rVV10": 7.77, "HSE06-D3(BJ)": 8.29}}]}, "structures": {"about": "Positions in Å of the reacting groups and the atoms that hold them, with the vacuum along +z. The slab is periodic in its plane, so two bonded atoms may be printed a cell apart. The minima and saddles are r²SCAN+rVV10's.", "the path's start": "Si11 8.41 7.69 14.97; Si12 10.82 7.69 14.98; Si23 7.79 5.76 13.78; Si27 7.80 9.61 13.76; H159 7.89 7.72 16.37; Si161 6.41 6.86 18.92; Cl162 6.02 8.80 18.48; Cl163 5.67 5.66 17.46; Cl164 8.42 6.57 19.09; H165 5.77 6.52 20.19", "the saddle": "Si11 8.49 7.69 14.86; Si12 10.89 7.71 14.98; Si23 7.77 5.72 13.79; Si27 7.79 9.65 13.76; H159 7.43 8.31 16.10; Si161 7.56 7.25 17.36; Cl162 5.90 9.33 16.50; Cl163 5.98 6.00 17.21; Cl164 9.21 6.05 17.74; H165 7.54 8.18 18.49", "the path's end": "Si11 8.46 7.67 15.01; Si12 10.87 7.69 14.97; Si23 7.81 5.75 13.78; Si27 7.79 9.60 13.82; H159 6.56 10.68 16.83; Si161 7.93 7.23 17.25; Cl162 5.67 9.76 17.02; Cl163 6.11 6.27 17.38; Cl164 9.36 5.90 17.93; H165 7.95 8.34 18.22"}, "run_times": ["relaxations with the learned potential PET-MAD and D3(BJ) (160 atoms): 26 s on 8 vCPUs (AMD EPYC).", "search for the step's paths with the learned potential PET-MAD and D3(BJ) (165 atoms): 3,768 s on 16 vCPUs (AMD EPYC).", "r²SCAN+rVV10 relaxation in our DFT code, with the learned potential PET-MAD choosing the steps, 5 runs (160 to 165 atoms): 46 to 124 s each on 16 vCPUs (AMD EPYC, Intel Xeon).", "r²SCAN+rVV10 single point in our DFT code, with a search for lower electronic states, 8 runs (160 to 165 atoms): 95 to 251 s each on 16 vCPUs (AMD EPYC, Intel Xeon).", "r²SCAN+rVV10 relaxation of a molecule in our DFT code, with the learned potential PET-MAD choosing the steps, 2 runs (2 to 5 atoms): 15 to 16 s each on 8 vCPUs (AMD EPYC).", "r²SCAN+rVV10 single point of a molecule in our DFT code, with a search for lower electronic states, 2 runs (2 to 5 atoms): 16 to 18 s each on 8 vCPUs (AMD EPYC).", "r²SCAN+rVV10 search for saddles and their ends in our DFT code, with the learned potential PET-MAD choosing the steps (165 atoms): 1,538 s on 16 vCPUs (AMD EPYC).", "rev-vdW-DF2 single point of a molecule in our DFT code, with a search for lower electronic states, 2 runs (2 to 5 atoms): 11 to 12 s each on 8 vCPUs (AMD EPYC).", "RPBE single point of a molecule in our DFT code, with a search for lower electronic states, 2 runs (2 to 5 atoms): 6 to 7 s each on 8 vCPUs (AMD EPYC).", "HSE06-D3(BJ) single point of a molecule in our DFT code, with a search for lower electronic states, 2 runs (2 to 5 atoms): 11 to 16 s each on 8 vCPUs (AMD EPYC).", "ωB97M-V single point of a molecule in our DFT code, with a search for lower electronic states, 2 runs (2 to 5 atoms): 29 to 86 s each on 8 vCPUs (AMD EPYC).", "rev-vdW-DF2 single point in our DFT code, with a search for lower electronic states (160 atoms): 60 s on 16 vCPUs (AMD EPYC).", "RPBE single point in our DFT code, with a search for lower electronic states (160 atoms): 47 s on 16 vCPUs (AMD EPYC).", "HSE06-D3(BJ) single point in our DFT code, with a search for lower electronic states (160 atoms): 34 s on one H200.", "ωB97M-V single point in our DFT code, with a search for lower electronic states (160 atoms): 67 s on one H200.", "rev-vdW-DF2 single points on 4 structures in our DFT code, with a search for lower electronic states (165 atoms): 497 s on 16 vCPUs (AMD EPYC).", "RPBE single points on 4 structures in our DFT code, with a search for lower electronic states (165 atoms): 285 s on 16 vCPUs (AMD EPYC).", "HSE06-D3(BJ) single points on 4 structures in our DFT code, with a search for lower electronic states (165 atoms): 81 s on one H200.", "ωB97M-V single points on 4 structures in our DFT code, with a search for lower electronic states (165 atoms): 270 s on one H200.", "r²SCAN+rVV10 force constants by finite differences in our DFT code, 5 runs (160 to 165 atoms): 451 to 1,028 s each on 16 vCPUs (AMD EPYC).", "r²SCAN+rVV10 force constants by finite differences in our DFT code, 2 runs (2 to 5 atoms): 25 to 65 s each on 8 vCPUs (AMD EPYC).", "single points of a molecule or a capped cluster in HSE06-D3(BJ), ωB97M-V, r²SCAN+rVV10, in a triple-zeta basis, in our DFT code, 7 runs (2 to 19 atoms): 4 to 51 s each on 8 vCPUs (AMD EPYC, Intel Xeon).", "CCSD(T) of a molecule or a capped cluster in a triple-zeta basis, with MP2 in a quadruple-zeta one, in our DFT code, 3 runs (2 to 14 atoms): 4 to 69 s each on 8 vCPUs (AMD EPYC).", "CCSD(T) of a molecule or a capped cluster in a triple-zeta basis, with MP2 in a quadruple-zeta one, in our DFT code, 4 runs (17 to 19 atoms): 46 to 157 s each on 16 vCPUs (AMD EPYC)."]}